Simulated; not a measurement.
{"formula": "NaZnMoO4(OH)", "space_group": "Pnma", "property": "large polarons", "method": {"name": "r²SCAN, by Fröhlich's model and Feynman's solution of it, from the band masses, the Born charges and the vibrations at Γ", "program": "dft", "known_error": "In our tests on six simple semiconductors and halides, the electrons' coupling lay within 20% of the value that follows from measurements in five (listed by Devreese, arXiv:cond-mat/0004497) and was half of it in CuCl (whose measured phonon we took from memory), and holes, edges of d or f bands and compounds of Pb, Bi or Po weren't tested."}, "notes": ["Masses are in electron masses, at the polar phonons' energy from each band edge, and α is the Fröhlich coupling. The model leaves out short-range forces, which can trap a carrier whatever its α.", "Here k is in the reciprocal vectors of the cell that is given.", "The remaining notes are on the crystal's structure and ground state.", "In a wide-gap oxide of Ti, V, Nb, Ta, Mo or W, the gap in r²SCAN is typically 0 to 15% below the measured edge of absorption, by our tests."], "caution": "Some of these results are doubtful; see the notes after them.", "structure": {"cell": {"a": 7.83, "b": 6.124, "c": 9.218}, "sites": [["Na", "4c", 0.1374, 0.25, 0.3123], ["Zn", "4a", 0, 0, 0], ["Mo", "4c", 0.124, 0.25, 0.6709], ["O", "4c", 0.1324, 0.25, 0.0653], ["O", "4c", 0.3151, 0.25, 0.5629], ["O", "4c", 0.4536, 0.25, 0.9517], ["O", "8d", 0.1141, 0.0133, 0.7806], ["H", "4c", 0.2465, 0.25, 0.0229]], "relaxed_in": "r²SCAN", "starting_structure": "a measured one from the Crystallography Open Database"}, "values": {"electron_frohlich_coupling": 6.26, "electron_polaron_binding_meV": null, "electron_polaron_mass_m_e": null, "hole_frohlich_coupling": null, "hole_polaron_binding_meV": null, "hole_polaron_mass_m_e": null, "mean_longitudinal_polar_phonon_meV": 41}, "ground_state": {"method": "r²SCAN", "program": "dft", "energy_above_hull_meV_per_atom": 0, "magnetic_order": "none"}, "notes_on_the_results": {"notes": ["ε∞ is 3.23 and ε₀ is 10.2, and 1/ε∞ − 1/ε₀, as a mean over directions, is 0.212. The longitudinal polar modes that screen most lie between 21 and 116 meV. One mean stands for them only roughly.", "Electrons, at the zone-boundary point k = (0, 0.5, 0): the conductivity mass is 2.3, and α uses ⟨√m⟩² = 2.3, over 2 bands. Summed over the polar modes, α is 6.26, and with a mean phonon of 41 meV the length √(ħ/2mω) is 6.4 Å. The polaron is bound by 292 meV, and its mass is 19. The bands' mixing, which is left out, would make the polaron heavier. The polaron's binding and mass count as no value, since so strongly coupled a carrier may well trap itself and hop, which a large polaron's model doesn't describe.", "Holes, at Γ: their bands are flat in some direction, so they have no mass, and the model doesn't apply.", "The lowest vibration at Γ, at 24 cm⁻¹, is too near zero to tell whether the crystal would distort."]}, "run_times": {"this_property": ["r²SCAN DFPT Γ-point phonons, permittivity and Born charges with their ground state (36 atoms, 24 k-points, further k-points of its own for the field's response): 1.9 min on 16 vCPUs (Intel Xeon).", "r²SCAN single point with band energies, 2 runs (36 atoms, 24 k-points, bands at 56 k-points): 21 to 25 s each on 16 vCPUs (Intel Xeon).", "Together these used 43 vCPU-minutes."]}}